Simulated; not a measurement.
{"formula": "ErNiP", "space_group": "P6_3/mmc", "property": "Bader charges", "method": {"name": "r²SCAN, with Bader's analysis of the density", "program": "our DFT code", "known_error": "In our tests on ten compounds of lanthanides with 4f in the core, our DFT code's charge on the lanthanide was 0.03 to 0.08 e higher than VASP's, and no other element's differed by more."}, "notes": ["A Bader charge is not an oxidation state: in a salt it's usually smaller, and in an alloy it also counts how the atoms share the space.", "Our own script averages the atoms' charges, and gives any maximum of the density on a bond between two like atoms of a non-metal or metalloid to those atoms.", "Electrons between the atoms, as in an electride, count as an atom's unless the density has a maximum there.", "The remaining notes are on the crystal's structure and ground state.", "Er is calculated as trivalent, with its 4f electrons held in the core, so their moment and levels are left out. Its PAW file is pslibrary's, regenerated with an added f projector that was set by agreement with VASP."], "structure": {"cell": {"a": 3.854, "c": 15.211}, "sites": [["Er", "2a", 0, 0, 0], ["Er", "2b", 0, 0, 0.25], ["Ni", "4f", "1/3", "2/3", 0.1295], ["P", "4f", "1/3", "2/3", 0.6224]], "relaxed_in": "r²SCAN", "starting_structure": "a calculated one from the Materials Project"}, "values": {"mean_charges_e": {"Er": 1.71, "Ni": -0.48, "P": -1.23}, "mean_basin_volumes_Å3": {"Er": 14.6, "Ni": 14.6, "P": 19.8}}, "ground_state": {"method": "r²SCAN", "program": "our DFT code", "energy_above_hull_meV_per_atom": 0, "magnetic_order_without_4f_moments": "none"}, "run_times": {"this_property": ["Our DFT code, r²SCAN single point with Bader charges (12 atoms, 676 k-points): 38 s on 4 vCPUs (AMD EPYC)."]}}